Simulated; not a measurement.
{"fragment": "SiH3SiH2", "formula": "Si2H5", "covered_by": "Si*, 12 in the cell, or 8.9 a nm²", "face": "Mo₃Si(110)", "about": "Part of a network of reactions for the thermal atomic layer deposition of Mo3Si on itself. The slab was cut from the crystal at rev-vdW-DF2's lattice (a = 4.891 Å), and is 6.7 Å thick, with its lowest 44% of atoms held and Si outermost. In rev-vdW-DF2 it had the lowest surface energy of 15 endings of 5 low-index faces that aren't polar, each in its smallest cell, at chemical potentials midway between those of the film's equilibria with its two neighbouring solids. In rev-vdW-DF2's tests of this slab with Cl, CO and an adatom, a finer k-mesh than the energies' moved an energy of adsorption by up to 0.008 eV (0.5%), a wider cell (where the site was the same) by 0.005 eV (0.3%), and more held layers by 0.05 eV (3.1%), where the percentages are of those energies' mean size.", "method": "Plane-wave PAW DFT in our DFT code. rev-vdW-DF2 made the structures and vibrations, from starts that learned potentials proposed, and r²SCAN+rVV10, optB88-vdW and RPBE are single points on those structures. optB88-vdW is close kin to rev-vdW-DF2, so their agreement shows little. RPBE has no dispersion, so it binds large fragments too weakly, to the slab and to each other. A star marks what is adsorbed. Energies are electronic, with no zero-point energy unless they say so. PET-MAD ran with D3 dispersion. The slab is Mo48Si24, with its lowest 32 atoms held, in a cell of 1.35 nm² by 25 Å, with a dipole correction. Its k-mesh is 2×2 shifted for structures and 3×3 shifted for energies, which are extrapolated from a Gaussian smearing of 0.2 eV. Each energy had a search for lower electronic states. rev-vdW-DF2's also tested for a magnet, and the other methods have spin only where it found one. In a bond or a structure the slab's atoms are marked (s) and the layer's (l), and z is from the slab's highest atom under the layer alone. Atoms count as bonded within 1.22 times the sum of their covalent radii plus 0.1 Å, and hollows of different stacking aren't told apart. Wavenumbers are with the slab held still, so by the reduced mass the stretch of a bond to one of its atoms is too low, by up to about half where that atom is much the lighter. The layer is held still too, so the stretch of a heavy atom's bond to one of its light atoms can be several times too low. The layer serves as the surface. Its atoms stay near their places in the lowest arrangement found in which all touch the slab, and none of the slab's moves by over about 1.8 Å. Each energy is taken against that layer alone. Whatever the equation names is added to the whole layer. Whether such a layer would form, or last at a process's temperature, isn't tested here.", "the_layer_alone_in_rev-vdW-DF2": {"copies_by_their_bonds": {"Si to 3 Mo and 2 Si": 6, "Si to 2 Mo and 2 Si": 4, "Si to 3 Mo and 1 Si": 2}, "contacts_of_bonding_length_between_copies": {"Si–Si": 9}}, "known_errors": ["Against 9 binding energies of H, O and small molecules on Ru, Rh and Ir, derived from measurements, the mean absolute error was 0.33 eV (29% of the mean size) in rev-vdW-DF2, 0.49 (43%) in r²SCAN+rVV10, 0.33 (29%) in optB88-vdW and 0.29 (25%) in RPBE. In rev-vdW-DF2, all of them were too strong. RPBE's error is mostly that of NH₃ and two alkanes, which it binds too weakly or not at all. In rev-vdW-DF2, 7 differences between them of over 0.2 eV (0.61 on average) were 25% off, and 100% had the right sign. So rev-vdW-DF2 missed our pass mark (0.2 eV and 25%, with differences under 50% off and 85% right in sign). Trends between faces are barely tested. No measured case had a halogen, a precursor or a large ligand, or was on Mo or a compound.", "That check is of clean faces. Among spectators only two values were checked, water's binding among O on Ru and CO's barrier to burning among O on Rh (with 0.44 of a layer, against the measured 0.5), and the mean absolute error was 0.18 eV (20% of the mean size) in rev-vdW-DF2, 0.33 (37%) in r²SCAN+rVV10, 0.18 (21%) in optB88-vdW and 0.27 (30%) in RPBE. These are too few for a pass.", "A lower arrangement may exist. A fragment that is no step's reactant has seldom had such a start.", "Of 161 random states and tops on covered faces, a search twice as long from another seed found one lower by over 0.1 eV for 29 (18%), by 1.12 eV at most, and only a higher one for 25. It found one for 1 of the 2 that had none.", "In 14 random cases with no spin in the narrower cells, VASP's r²SCAN+rVV10 gave the saddles' heights over their two ends within 0.008 eV of this program's on average (1.0% of their mean size), and 0.04 eV at worst."], "search": "The learned potential PET-MAD relaxed 40 starts, and then 16 changes to the lowest. Another learned potential relaxed the lowest again, with more starts. DFT relaxed 5 of the proposed structures.", "reaction": "2 SiH4(g) → SiH3SiH2* + 1.5 H2(g)", "its_energy_eV": {"covered": {"rev-vdW-DF2": -0.87, "r²SCAN+rVV10": -0.97, "optB88-vdW": -0.87, "RPBE": -0.28, "range": "0.69 eV, 92% of their mean size (0.10 eV without RPBE)", "signs": "agree"}, "clean": {"rev-vdW-DF2": -1.93, "r²SCAN+rVV10": -2.07, "optB88-vdW": -1.66, "RPBE": -1.08}}, "rise_from_the_clean_face_eV": {"rev-vdW-DF2": 1.06, "r²SCAN+rVV10": 1.1, "optB88-vdW": 0.78, "RPBE": 0.8, "range": "0.32 eV, 34% of their mean size (0.32 eV without RPBE)", "signs": "agree"}, "in_rev-vdW-DF2": {"bonded": "Si to 1 Si", "bonded_on_the_clean_face": "Si to 2 Mo and 1 Si; H to 1 Mo (×2); Si to 2 Mo and 2 Si", "bonds_to_the_slab_Å": {"Si1–Si(l)": [2.35]}, "own_bonds_Å": {"Si1–H2": 1.5, "Si1–H3": 1.5, "Si1–Si4": 2.35, "Si4–H5": 1.49, "Si4–H6": 1.49, "Si4–H7": 1.5}, "bader_charge_e": 0.17, "bader_charges_e": {"Si1": 1.37, "H2": -0.63, "H3": -0.63, "Si4": 2.0, "H5": -0.65, "H6": -0.65, "H7": -0.64}, "work_function_eV": {"the_layer_alone": 4.97, "with_it": 4.75}, "wavenumbers_cm-1": "41 51 70 103 148 270 344 417 479 488 635 661 834 884 901 912 2110 2127 2139 2149 2160", "structure_Å": "Si1 0.00 0.00 3.52; H2 0.66 1.04 4.37; H3 0.91 -1.19 3.44; Si4 -2.09 -0.57 4.44; H5 -3.15 0.36 3.94; H6 -2.46 -1.97 4.07; H7 -2.01 -0.46 5.93; Si(l) -0.18 0.94 1.38"}, "run_times": ["a search for a fragment's layers with the learned potential PET-MAD (104 atoms): 2,033 s on 16 vCPUs (AMD EPYC).", "anneals by molecular dynamics, and relaxations with a learned potential, and not DFT (84 atoms): 94 s on one shared H100.", "relaxations with a learned potential, and not DFT, 2 runs (84 to 91 atoms): 1 to 9 s each on one shared H100.", "rev-vdW-DF2 relaxation of a slab in our DFT code, 9 runs (84 to 91 atoms): 54 to 327 s each on 16 vCPUs (AMD EPYC, Intel Xeon).", "rev-vdW-DF2 single point on a slab in our DFT code, with a search for lower electronic states, 4 runs (84 to 91 atoms): 22 to 727 s each on 16 vCPUs (AMD EPYC, Intel Xeon).", "a search for a fragment's poses with the learned potential PET-MAD (91 atoms): 177 s on 16 vCPUs (Intel Xeon).", "r²SCAN+rVV10 single point on a slab in our DFT code, with a search for lower electronic states, 2 runs (84 to 91 atoms): 233 to 238 s each on 16 vCPUs (Intel Xeon).", "optB88-vdW single point on a slab in our DFT code, with a search for lower electronic states, 2 runs (84 to 91 atoms): 49 to 70 s each on 16 vCPUs (AMD EPYC, Intel Xeon).", "RPBE single point on a slab in our DFT code, with a search for lower electronic states, 2 runs (84 to 91 atoms): 60 to 61 s each on 16 vCPUs (Intel Xeon).", "rev-vdW-DF2 force constants of an adsorbate by finite differences in our DFT code, 2 runs (91 atoms): 382 to 662 s each on 16 vCPUs (Intel Xeon)."]}